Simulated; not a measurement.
{"fragment": "H", "formula": "H", "covered_by": "CH2CHCH2*, 3 in the cell, or 3.2 a nm²", "face": "NiAl(110)", "about": "Part of a network of reactions for the thermal atomic layer deposition of NiAl on itself. The slab was cut from the crystal at rev-vdW-DF2's lattice (a = 2.881 Å), and is 6.2 Å thick, with its lowest 50% of atoms held and Al and Ni outermost. In rev-vdW-DF2 it had the lowest surface energy of 8 endings of 5 low-index faces that aren't polar, each in its smallest cell, at chemical potentials midway between those of the film's equilibria with its two neighbouring solids. In rev-vdW-DF2's tests of this slab with Cl, CO and an adatom, a finer k-mesh than the energies' moved an energy of adsorption by up to 0.02 eV (1.2%), a wider cell (where the site was the same) by 0.01 eV (1.1%), and more held layers by 0.04 eV (2.9%), where the percentages are of those energies' mean size.", "method": "Plane-wave PAW DFT in our DFT code. rev-vdW-DF2 made the structures and vibrations, from starts that learned potentials proposed, and r²SCAN+rVV10, optB88-vdW and RPBE are single points on those structures. optB88-vdW is close kin to rev-vdW-DF2, so their agreement shows little. RPBE has no dispersion, so it binds large fragments too weakly, to the slab and to each other. A star marks what is adsorbed. Energies are electronic, with no zero-point energy unless they say so. PET-MAD ran with D3 dispersion. The slab is Al32Ni32, with its lowest 32 atoms held, in a cell of 0.94 nm² by 22.5 Å, with a dipole correction. Its k-mesh is 2×2 shifted for structures and 3×3 for energies, which are extrapolated from a Gaussian smearing of 0.2 eV. Each energy had a search for lower electronic states. rev-vdW-DF2's also tested for a magnet, and the other methods have spin only where it found one. In a bond or a structure the slab's atoms are marked (s) and the layer's (l), and z is from the slab's highest atom under the layer alone. Atoms count as bonded within 1.22 times the sum of their covalent radii plus 0.1 Å, and hollows of different stacking aren't told apart. Wavenumbers are with the slab held still, so by the reduced mass the stretch of a bond to one of its atoms is too low, by up to about half where that atom is much the lighter. The layer is held still too, so the stretch of a heavy atom's bond to one of its light atoms can be several times too low. The layer's copies are spectators, and whatever the equation names is added to them. Every structure has that same count, which stay whole on the slab but are arranged anew, and its energy is taken against the layer alone, as its own search arranged it, which needn't be the lowest way. What is added can squeeze the spectators into the rest of a small cell, which can cost more than on a wide face at this coverage. Only a metal atom that is added, bare or in a complex, may bond to spectators, and not if one of its ligands is their like. Any other bond to one counts as another species, and so as another step. Whether such a layer would form, or last at a process's temperature, isn't tested here.", "the_layer_alone_in_rev-vdW-DF2": {"copies_by_their_bonds": {"C to 1 Ni (×3)": 2, "C to 1 Al; C to 1 Ni (×2)": 1}}, "known_errors": ["Against 9 binding energies of H, O and small molecules on Ru, Rh and Ir, derived from measurements, the mean absolute error was 0.33 eV (29% of the mean size) in rev-vdW-DF2, 0.49 (43%) in r²SCAN+rVV10, 0.33 (29%) in optB88-vdW and 0.29 (25%) in RPBE. In rev-vdW-DF2, all of them were too strong. RPBE's error is mostly that of NH₃ and two alkanes, which it binds too weakly or not at all. In rev-vdW-DF2, 7 differences between them of over 0.2 eV (0.61 on average) were 25% off, and 100% had the right sign. So rev-vdW-DF2 missed our pass mark (0.2 eV and 25%, with differences under 50% off and 85% right in sign). Trends between faces are barely tested. No measured case had a halogen, a precursor or a large ligand, or was on Mo or a compound.", "That check is of clean faces. Among spectators only two values were checked, water's binding among O on Ru and CO's barrier to burning among O on Rh (with 0.44 of a layer, against the measured 0.5), and the mean absolute error was 0.18 eV (20% of the mean size) in rev-vdW-DF2, 0.33 (37%) in r²SCAN+rVV10, 0.18 (21%) in optB88-vdW and 0.27 (30%) in RPBE. These are too few for a pass.", "A lower arrangement may exist. A fragment that is no step's reactant has seldom had such a start.", "Of 161 random states and tops on covered faces, a search twice as long from another seed found one lower by over 0.1 eV for 29 (18%), by 1.12 eV at most, and only a higher one for 25. It found one for 1 of the 2 that had none.", "In 14 random cases with no spin in the narrower cells, VASP's r²SCAN+rVV10 gave the saddles' heights over their two ends within 0.008 eV of this program's on average (1.0% of their mean size), and 0.04 eV at worst."], "search": "The learned potential PET-MAD relaxed 72 starts, and then 32 changes to the lowest. Some were set aside, as it bonded to a spectator (6 starts); a spectator broke up (2 starts). Another learned potential relaxed the lowest again. DFT relaxed 5 of the proposed structures.", "reaction": "0.5 H2(g) → H*", "its_energy_eV": {"covered": {"rev-vdW-DF2": -0.39, "r²SCAN+rVV10": -0.52, "optB88-vdW": -0.34, "RPBE": -0.24, "range": "0.28 eV, 75% of their mean size (0.18 eV without RPBE)", "signs": "agree"}, "clean": {"rev-vdW-DF2": -0.31, "r²SCAN+rVV10": -0.45, "optB88-vdW": -0.25, "RPBE": -0.18}}, "rise_from_the_clean_face_eV": {"rev-vdW-DF2": -0.08, "r²SCAN+rVV10": -0.07, "optB88-vdW": -0.09, "RPBE": -0.06, "range": "0.03 eV, of values near zero (0.02 eV without RPBE)", "signs": "agree"}, "in_rev-vdW-DF2": {"bonded": "H to 1 Al and 2 Ni", "bonded_on_the_clean_face": "H to 1 Al and 2 Ni", "bonds_to_the_slab_Å": {"H1–Ni(s)": [1.68, 1.72], "H1–Al(s)": [1.98]}, "bader_charge_e": -0.44, "work_function_eV": {"the_layer_alone": 3.92, "with_it": 3.9}, "wavenumbers_cm-1": "560 945 1152", "to_the_nearest_spectators_Å": ["H1–H(l) 2.45", "H1–H(l) 2.70", "H1–H(l) 3.84"], "structure_Å": "H1 0.00 0.00 0.67; Al(s) 1.48 -0.96 -0.22; Ni(s) 0.48 1.28 -0.31; Ni(s) -1.06 -0.90 -0.34; H(l) -1.45 -0.67 2.52; H(l) 1.54 -1.68 2.13; H(l) 2.85 2.10 2.14"}, "run_times": ["a search for a fragment's layers with the learned potential PET-MAD (144 atoms): 3,710 s on 16 vCPUs (Intel Xeon).", "anneals by molecular dynamics, and relaxations with a learned potential, and not DFT (88 atoms): 107 s on one shared H100.", "relaxations with a learned potential, and not DFT, 2 runs (88 to 89 atoms): 1 to 2 s each on one shared H100.", "rev-vdW-DF2 relaxation of a slab in our DFT code, 10 runs (88 to 89 atoms): 68 to 291 s each on 16 vCPUs (AMD EPYC, Intel Xeon).", "rev-vdW-DF2 single point on a slab in our DFT code, with a search for lower electronic states, 6 runs (88 to 89 atoms): 17 to 225 s each on 16 vCPUs (AMD EPYC, Intel Xeon).", "a search for a fragment's poses with the learned potential PET-MAD (65 atoms): 31 s on 16 vCPUs (AMD EPYC).", "a search for a fragment's poses among spectators with the learned potential PET-MAD (89 atoms): 218 s on 16 vCPUs (Intel Xeon).", "r²SCAN+rVV10 single point on a slab in our DFT code, with a search for lower electronic states, 3 runs (88 to 89 atoms): 126 to 229 s each on 16 vCPUs (AMD EPYC, Intel Xeon).", "optB88-vdW single point on a slab in our DFT code, with a search for lower electronic states, 3 runs (88 to 89 atoms): 24 to 61 s each on 16 vCPUs (AMD EPYC, Intel Xeon).", "RPBE single point on a slab in our DFT code, with a search for lower electronic states, 3 runs (88 to 89 atoms): 37 to 55 s each on 16 vCPUs (AMD EPYC, Intel Xeon).", "rev-vdW-DF2 force constants of an adsorbate by finite differences in our DFT code (89 atoms): 122 s on 16 vCPUs (Intel Xeon)."]}